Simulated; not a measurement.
{"formula": "NbRhCu", "space_group": "I4mm", "property": "relaxed structure and formation energy", "method": {"name": "r²SCAN", "program": "dft", "known_error": "On alloys and other crystals with few anions or none in our tests, it missed measured formation enthalpies by 0.05 eV per atom and volumes by 1.5% on average."}, "notes": ["A learned potential took the relaxation's first steps, and DFT finished it. No distortion of lower symmetry was looked for, except any that an order of spins or orbitals brings, so the crystal may be unstable against one.", "The hull is built from a list of measured and predicted phases of these elements, in the same method. Most of those were relaxed by a learned potential and then loosely by DFT, which in a few left the potential's cell as it was.", "In our tests the cohesive energies of 22 transition metals missed by 0.4 eV per atom on average, and a compound carries its elements' errors in proportion.", "The states at the Fermi level are averaged over about 0.1 eV.", "The formation energy is relative to bcc Nb, fcc Rh and fcc Cu.", "Our list of phases has no other structure of this formula, so none was compared."], "structure": {"cell": {"a": 3.274, "c": 8.195}, "sites": [["Nb", "2a", 0, 0, 0], ["Rh", "2a", 0, 0, 0.3409], ["Cu", "2a", 0, 0, 0.6719]], "relaxed_in": "r²SCAN", "before_relaxation": {"source": "a calculated one from the Alexandria database", "space_group": "I4mm", "cell": {"a": 3.303, "c": 8.287}, "sites": [["Nb", "2a", 0, 0, 0], ["Rh", "2a", 0, 0, 0.3401], ["Cu", "2a", 0, 0, 0.6714]]}}, "values": {"formation_energy_eV_per_atom": -0.249, "energy_above_hull_meV_per_atom": 52, "cohesive_energy_eV_per_atom": 5.5, "band_gap_eV": 0.0, "states_at_fermi_level_per_eV_per_atom": 0.8, "unenhanced_sommerfeld_coefficient_mJ_per_K2_per_mol_of_atoms": 1.88, "density_g_per_cm3": 9.8, "volume_Å3_per_atom": 14.64, "magnetic_order": "none", "dimensions_of_bonding": 3, "is_polar": true, "nearest_neighbours_Å": {"Nb–Rh": 2.66, "Nb–Cu": 2.69}, "neighbours": {"Nb": "5 Rh (4 at 2.66 and 1 at 2.79 Å), 5 Cu (1 at 2.69 and 4 at 2.71 Å) and 4 Nb at 3.27 Å", "Rh": "5 Nb (4 at 2.66 and 1 at 2.79 Å) and 5 Cu (4 at 2.70 and 1 at 2.71 Å)", "Cu": "5 Nb (1 at 2.69 and 4 at 2.71 Å) and 5 Rh (4 at 2.70 and 1 at 2.71 Å)"}, "shortest_distances_of_other_pairs_Å": {"Rh–Rh": 3.27, "Cu–Cu": 3.27}, "lowest_mixture_of_other_formulas": [{"formula": "NbRh", "space_group": "P4/mmm", "share_of_atoms": 0.667, "formation_energy_eV_per_atom": -0.452, "structure_is_from": "the Materials Project"}, {"formula": "Cu", "share_of_atoms": 0.333}], "energy_above_that_mixture_meV_per_atom": 52}, "notes_on_the_results": {"notes": ["No lower state came from starting with parallel or opposed spins."]}, "run_times": {"relaxation_and_ground_state": ["The learned potential PET-MAD, first guess at the structure, which DFT may not use (3 atoms): 16 s on 4 vCPUs (AMD EPYC).", "r²SCAN single point, 9 runs: from 3 s (3 atoms, 864 k-points, light settings) to 3.5 min (6 atoms, 512 k-points, spin-polarised, light settings) on 4 vCPUs, summing to 6.4 min.", "r²SCAN relaxation (3 atoms, 864 k-points, 5 steps): 51 s on 4 vCPUs (Intel Xeon).", "r²SCAN relaxation (3 atoms, 4,800 k-points, 7 steps): 52 s on 16 vCPUs (AMD EPYC).", "r²SCAN single point with band energies (3 atoms, 972 k-points, bands at 387 k-points): 11 s on 4 vCPUs (AMD EPYC).", "Together these used 45 vCPU-minutes."]}}